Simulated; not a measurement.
{"formula": "FePd4CuGa2", "space_group": "P4/mmm", "property": "magnetocrystalline anisotropy and orbital moments", "method": {"name": "r²SCAN with spin–orbit coupling, in the projected form, by second variation, summed by tetrahedra", "program": "dft", "known_error": "On 20 ferromagnetic metals in our tests, given their measured structures and orders, it had the measured easy direction for 16 and the anisotropy constant within a factor of two for 10, but another order can reverse its sign. r²SCAN has no unique form for spins that can tilt. On 60 random magnets with small cells, in the DFT code but with smearing, older PAW data and coarser k-meshes, the spin–orbit part in its multicollinear form, which we trust less, differed from the projected form's by a median of 21%, and had the other sign for 6. In the projected form, second variation came within 10% of self-consistent runs for 56 of the 58 of those that had both."}, "notes": ["These values belong to the calculated collinear order, which may well not be the real one, and another order would have others.", "The anisotropy is for 0 K, and includes the dipolar energy. We haven't tested the orbital moments against measurements.", "The remaining notes are on the crystal's structure and ground state.", "r²SCAN puts the magnetic metals Cr, Fe and Co too low in energy beside many of their compounds, so one that has been made can seem unstable, most of all where that element is among its competing phases.", "r²SCAN can give a metal moments that are too large, or that the real one lacks, and can choose the wrong order."], "caution": "The crystal's structure or ground state is in some doubt; see the notes after the results.", "structure": {"cell": {"a": 4.433, "c": 5.668}, "sites": [["Fe", "1a", 0, 0, 0], ["Pd", "4i", 0, 0.5, 0.2485], ["Cu", "1d", 0.5, 0.5, 0.5], ["Ga", "1b", 0, 0, 0.5], ["Ga", "1c", 0.5, 0.5, 0]], "relaxed_in": "r²SCAN", "starting_structure": "a calculated one from the Open Quantum Materials Database"}, "values": {"anisotropy_constant_MJ_per_m3": -0.032, "anisotropy_energy_meV_per_magnetic_atom": -0.022, "easy_plane_at_right_angles_to": "c", "direction_is_clear_of_the_k_point_error": false, "orbital_moments_μB": {"spins along c": {"Fe": 0.045, "Pd": 0.007}, "spins along a": {"Fe": 0.052, "Pd": 0.009}}}, "ground_state": {"method": "r²SCAN", "program": "dft", "energy_above_hull_meV_per_atom": 61, "magnetic_order": "antiferromagnetic", "kind_of_order_is_decided_in_this_method": false}, "notes_on_the_results": {"notes": ["In the calculated order, spins are parallel out to 4.43 Å, and opposed in all of the Fe–Fe pairs at 5.67 Å and in none at 6.27 Å. The real crystal's pattern can be another.", "Spin–orbit coupling is added to the collinear state by second variation. In r²SCAN the spin moments within atomic spheres are Fe ±3.24, Pd ±0.08 μB.", "The spins come out lying in the plane at right angles to c. Along c they cost 0.0223 meV per magnetic atom more, so K = −0.0321 MJ/m³, to within about 0.0311 from the k-points and how they are summed. K is too near its error, so which direction is easier isn't settled.", "In meV per magnetic atom, the energy along a less that along c is made of +0.030 from spin–orbit coupling in second variation with smearing, −0.004 from removing the smearing and −0.049 from the dipolar fields between the atoms (without a sample's shape). Half the change in each element's spin–orbit energy is Fe −0.003, Pd +0.000, Cu +0.003, Ga +0.030. That splits what two elements cause together equally between them, and would add up to the first part if second order were exact.", "Orbital moments are means over a site's atoms, projected on orthogonalised (Löwdin) atomic orbitals, in second variation, and positive where parallel to the atom's spin.", "The dipolar part is summed over the spin density of the run without spin–orbit coupling. It leaves out each atom's field on itself, taking an atom to be all the points that lie nearest to it.", "In its projected form, r²SCAN sees the spin density only along the direction that is being tested, so a tilt of the spins away from that direction has no exchange field.", "The finest k-mesh has 1,728 points. The directions' energies are summed on it by tetrahedra, which have no smearing but converge more slowly with the k-mesh. The density, the spin and orbital moments and the elements' shares have a Gaussian smearing of 0.1 eV. The PAW data and the cutoff, of 561 eV, are the defaults of the DFT code.", "The remaining notes are on the crystal's structure and ground state.", "The magnetic order is undecided, since the lowest states are too close to rank with confidence."]}, "run_times": {"this_property": ["r²SCAN single point (16 atoms, 216 k-points, spin-polarised): 21 s on 8 vCPUs (Intel Xeon).", "NumPy and SciPy, dipolar sum over the spin density: 7 s on 8 vCPUs (Intel Xeon).", "r²SCAN single point with force-theorem magnetic anisotropy, continued from the converged state (16 atoms, 216 k-points, 1,728-point k-mesh for the non-self-consistent bands, spin-polarised): 3.5 min on 8 vCPUs (Intel Xeon).", "Together these used 32 vCPU-minutes."]}}